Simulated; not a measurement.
{"material": "amorphous SiO₂/largely crystalline HfO₂ with an oxide layer of 75% Zr and 25% Ta", "family": "dipole layers between amorphous silica and largely crystalline hafnia", "design": {"dopant": "Zr", "codopant": "Ta", "share": 25}, "added_cations_1e14_per_cm2": {"Ta": 1.81, "Zr": 5.44}, "method": "Learned potentials made this structure. NEP89 quenched the two films, and PET-MAD relaxed them, and then, with every mass set to 25 u, melted the middle of the stack at 5000 K, held it at 3200 K for 4.5 ps, cooled it to 1400 K in 9 ps and then to 100 K, and relaxed it. r²SCAN at 500 eV (PAW, Γ point, dipole correction) then relaxed it for up to 12 steps, towards 0.12 eV/Å. Atoms tagged 0 stayed where the potentials put them, and those tagged 2 moved as one body. The undoped stacks' and crystalline oxides' values were calculated beforehand in the DFT code, with the same PAW files. A threshold shift is the vacuum step of a blank, which is the same stack with a layer of HfO₂, less this stack's.", "check_against_measurements": "This method missed its check: for six elements, differences between mean shifts were 0.32 V off, where 0.25 was allowed and predicting no change gives 0.44. That supports a large change's direction, and not its size. The other quantities are unchecked. No measured shift was compared for Zr.", "limits": "There is no silicon channel, gate metal or fixed charge, and the layer was put at the interface by hand. The potentials have no explicit long-range electrostatics. PET-MAD's energies favour large dipoles more than r²SCAN's do, so it probably exaggerates differences between layers. The slab's free faces can set its gap. The melt's height is fixed by an assumed volume for each oxide, which the added thickness mostly repeats.", "note": "This is one small glass. Its step scatters from glass to glass by 0.6 to 1.2 V, depending on the layer, so only the mean of many is a prediction. A state's shares are as the DFT code divides it among the atoms, and another division would give other shares.", "zero_of_the_shifts": "The blank only adds HfO₂ to HfO₂, which should shift nothing, yet its vacuum step lies 0.26 ± 0.05 V from that of the stack with no layer, for an unknown cause. So the zero of these shifts is unsure by about that much, and those from the blank were mostly more negative than the measured ones. This layer's mean shift is negative from the blank and positive from the stack with no layer, so the calculation doesn't show which way it moves a threshold.", "threshold_shift_of_all_cells_V": {"mean": -0.126, "standard_error": 0.059, "cells": 127, "mean_from_the_stack_with_no_layer": 0.139}, "r2SCAN": {"vacuum_step_hafnia_less_silica_eV": -0.852, "slab_gap_eV": 3.685, "highest_filled_state_shares": {"Si": 0.0, "O": 0.96, "Hf": 0.04, "Zr": 0.0, "Ta": 0.0}, "lowest_empty_state_shares": {"Si": 0.02, "O": 0.38, "Hf": 0.07, "Zr": 0.46, "Ta": 0.08}, "threshold_shift_V": -0.621, "largest_force_left_eV_per_angstrom": 0.1, "dopants": {"Ta": {"effective_coordination_number": 5.16, "oxygen_bond_angstrom": 1.943, "share_of_its_oxygens_on_Si": 0.27, "share_of_its_oxygens_on_Hf": 0.64}, "Zr": {"effective_coordination_number": 4.97, "oxygen_bond_angstrom": 2.057, "share_of_its_oxygens_on_Si": 0.38, "share_of_its_oxygens_on_Hf": 0.46}}, "Si_O_Si_bridges": 42, "oxygens_on_one_Si": 12, "O_O_bonds": 0}, "structure_from_the_learned_potentials": {"cell_angstrom": [10.5, 10.5, 29.0], "elements": "Si Si O O O O O Si O O Si O O O Si O O O Si O O Si Si O O O O Si O O O O Si O Si O Si O Si O O O O O Si O Si Si Si O O Si Si O O O O O O Si O O O O O Si O Si Si O Si O O O O Hf O Hf Hf Hf O O O O O O Hf Hf Hf O O O Hf Hf Hf O O O O O Hf O O O O Hf Hf O O Hf O Hf O O O Hf Hf O O O Hf Hf O O Hf O Hf Hf O Hf O Hf O O O O O O O O O O O O O O Zr Zr O O O Zr O Zr O O O O O O Ta Ta O Zr O O O O Zr", "tags": "0001110101000000110010010001101100011110110111111000000001011011000101102221221221121121121221121121222211112222121212121211112221221111111122221111111111111111111111111", "positions_angstrom": [[7.484, 8.54, 6.07], [7.099, 0.85, 6.058], [1.597, 6.34, 5.728], [6.154, 10.498, 12.194], [1.941, 4.178, 14.638], [8.517, 0.49, 11.336], [4.735, 9.194, 8.736], [3.094, 8.693, 11.65], [6.748, 2.186, 5.192], [9.694, 2.929, 11.132], [2.865, 2.581, 6.195], [6.34, 3.605, 7.302], [8.898, 7.745, 6.116], [1.711, 3.65, 5.758], [1.023, 4.974, 6.369], [5.766, 0.5, 6.958], [4.129, 5.486, 15.501], [4.091, 2.829, 15.345], [5.43, 6.338, 5.833], [4.28, 2.982, 5.555], [6.524, 2.399, 11.029], [6.027, 9.98, 8.208], [9.657, 0.68, 7.888], [9.854, 4.7, 9.44], [5.428, 6.012, 7.448], [2.886, 7.628, 7.684], [1.308, 4.886, 7.971], [2.664, 5.639, 14.706], [1.145, 6.515, 10.285], [9.919, 5.189, 6.177], [6.597, 0.31, 9.487], [10.187, 6.375, 12.419], [6.574, 5.019, 8.085], [10.076, 2.051, 8.683], [5.82, 3.424, 5.762], [1.541, 3.306, 9.922], [6.839, 0.823, 10.997], [2.986, 2.212, 13.071], [0.579, 7.379, 11.55], [6.456, 7.503, 5.404], [2.963, 1.344, 10.441], [7.666, 8.62, 10.864], [7.07, 8.876, 7.618], [1.862, 7.93, 12.361], [2.654, 2.708, 14.596], [6.538, 4.709, 9.652], [5.666, 3.756, 10.639], [2.507, 1.083, 11.998], [8.971, 9.496, 10.508], [3.097, 2.569, 7.794], [2.08, 8.963, 5.598], [1.762, 10.338, 6.429], [2.645, 7.499, 6.08], [8.332, 1.097, 7.078], [2.472, 10.2, 7.872], [7.482, 9.965, 5.258], [10.321, 6.966, 8.128], [2.62, 8.811, 10.104], [4.007, 6.961, 5.39], [0.473, 5.796, 9.03], [3.178, 10.152, 12.349], [2.395, 1.121, 5.674], [9.361, 10.029, 9.022], [4.283, 3.454, 9.863], [0.201, 0.15, 6.758], [9.241, 6.435, 7.007], [7.943, 5.784, 7.698], [10.421, 3.212, 9.751], [3.154, 8.936, 8.606], [10.246, 8.726, 11.112], [2.952, 2.657, 9.434], [5.884, 4.93, 5.106], [5.64, 4.05, 21.878], [5.642, 7.551, 21.871], [8.167, 0.557, 22.072], [0.247, 7.45, 19.608], [8.164, 7.555, 22.069], [4.383, 0.55, 23.455], [2.889, 9.373, 18.551], [9.633, 4.053, 23.467], [2.913, 7.547, 22.062], [9.54, 7.42, 14.858], [8.734, 5.173, 15.945], [0.392, 0.563, 21.874], [1.402, 0.672, 18.116], [4.358, 5.774, 19.663], [4.384, 4.048, 23.461], [0.076, 1.06, 16.378], [7.983, 2.169, 18.451], [5.673, 2.302, 23.835], [6.76, 2.627, 16.491], [0.389, 4.051, 21.884], [9.633, 7.554, 23.456], [8.334, 3.249, 15.37], [0.42, 4.089, 19.723], [3.234, 2.296, 23.89], [6.487, 4.323, 14.559], [6.82, 2.236, 20.212], [0.425, 9.305, 23.818], [4.298, 2.393, 20.09], [1.801, 9.301, 22.351], [0.391, 7.549, 21.873], [2.917, 0.553, 22.065], [3.234, 9.298, 23.876], [3.309, 5.958, 13.274], [0.116, 0.489, 19.74], [5.564, 4.182, 19.791], [9.632, 5.621, 19.183], [8.483, 5.808, 23.889], [9.636, 0.554, 23.458], [5.644, 0.56, 21.876], [1.797, 2.3, 22.364], [6.879, 7.441, 18.365], [5.672, 9.301, 23.823], [0.432, 9.609, 15.869], [7.049, 5.803, 22.36], [2.897, 2.337, 18.653], [8.164, 4.054, 22.081], [1.682, 6.712, 15.427], [3.234, 5.803, 23.886], [8.079, 5.83, 17.826], [7.052, 9.305, 22.359], [1.594, 2.211, 20.256], [1.398, 7.94, 17.975], [5.384, 0.567, 19.808], [6.782, 9.331, 20.176], [4.382, 7.548, 23.45], [1.797, 5.798, 22.363], [8.486, 9.304, 23.887], [5.388, 7.424, 19.809], [0.423, 5.805, 23.835], [7.049, 2.304, 22.366], [1.557, 9.349, 20.164], [9.288, 1.43, 14.714], [9.544, 9.155, 19.789], [7.308, 4.098, 18.52], [6.795, 5.838, 20.318], [9.415, 7.594, 17.6], [9.452, 2.732, 16.962], [6.756, 0.547, 18.312], [8.485, 2.303, 23.894], [5.673, 5.802, 23.827], [0.425, 2.3, 23.838], [2.913, 4.049, 22.078], [5.538, 7.78, 14.311], [9.296, 0.4, 17.979], [7.907, 9.312, 18.38], [9.675, 1.822, 12.687], [3.944, 0.585, 18.248], [9.597, 2.354, 19.705], [0.889, 1.028, 12.259], [5.724, 7.719, 16.374], [7.224, 6.601, 12.879], [6.31, 8.494, 12.422], [9.108, 3.769, 13.554], [1.41, 5.846, 20.266], [5.376, 4.568, 11.965], [4.535, 3.632, 17.935], [4.286, 8.155, 17.68], [1.666, 1.735, 15.409], [0.28, 7.82, 16.188], [5.348, 3.953, 16.247], [4.567, 7.989, 11.712], [5.306, 5.71, 13.54], [4.234, 9.225, 20.027], [6.224, 5.715, 16.751], [7.12, 9.036, 16.465], [1.577, 3.758, 18.191], [8.863, 5.865, 13.755]]}, "structure_after_r2SCAN": {"cell_angstrom": [10.5, 10.5, 29.0], "elements": "Si Si O O O O O Si O O Si O O O Si O O O Si O O Si Si O O O O Si O O O O Si O Si O Si O Si O O O O O Si O Si Si Si O O Si Si O O O O O O Si O O O O O Si O Si Si O Si O O O O Hf O Hf Hf Hf O O O O O O Hf Hf Hf O O O Hf Hf Hf O O O O O Hf O O O O Hf Hf O O Hf O Hf O O O Hf Hf O O O Hf Hf O O Hf O Hf Hf O Hf O Hf O O O O O O O O O O O O O O Zr Zr O O O Zr O Zr O O O O O O Ta Ta O Zr O O O O Zr", "tags": "0001110101000000110010010001101100011110110111111000000001011011000101102221221221121121121221121121222211112222121212121211112221221111111122221111111111111111111111111", "positions_angstrom": [[7.484, 8.54, 6.07], [7.099, 0.85, 6.058], [1.597, 6.34, 5.728], [6.2, 10.421, 12.188], [2.049, 4.017, 14.584], [8.556, 0.422, 11.32], [4.735, 9.194, 8.736], [3.125, 8.609, 11.635], [6.748, 2.186, 5.192], [9.728, 2.879, 11.134], [2.865, 2.581, 6.195], [6.34, 3.605, 7.302], [8.898, 7.745, 6.116], [1.711, 3.65, 5.758], [1.023, 4.974, 6.369], [5.766, 0.5, 6.958], [4.228, 5.308, 15.451], [4.227, 2.674, 15.263], [5.43, 6.338, 5.833], [4.28, 2.982, 5.555], [6.578, 2.341, 11.013], [6.027, 9.98, 8.208], [9.657, 0.68, 7.888], [9.871, 4.677, 9.452], [5.428, 6.012, 7.448], [2.886, 7.628, 7.684], [1.308, 4.886, 7.971], [2.762, 5.479, 14.667], [1.173, 6.479, 10.275], [9.919, 5.189, 6.177], [6.623, 0.28, 9.482], [10.192, 6.314, 12.389], [6.574, 5.019, 8.085], [10.076, 2.051, 8.683], [5.82, 3.424, 5.762], [1.572, 3.27, 9.926], [6.881, 0.762, 11.0], [3.094, 2.119, 12.993], [0.599, 7.327, 11.547], [6.456, 7.503, 5.404], [3.01, 1.273, 10.381], [7.7, 8.562, 10.822], [7.07, 8.876, 7.618], [1.89, 7.861, 12.36], [2.781, 2.559, 14.535], [6.558, 4.68, 9.647], [5.71, 3.686, 10.617], [2.581, 0.996, 11.941], [9.003, 9.444, 10.485], [3.097, 2.569, 7.794], [2.08, 8.963, 5.598], [1.762, 10.338, 6.429], [2.645, 7.499, 6.08], [8.332, 1.097, 7.078], [2.472, 10.2, 7.872], [7.482, 9.965, 5.258], [10.321, 6.966, 8.128], [2.626, 8.769, 10.099], [4.007, 6.961, 5.39], [0.469, 5.785, 9.029], [3.245, 10.072, 12.316], [2.395, 1.121, 5.674], [9.387, 10.009, 9.007], [4.323, 3.396, 9.849], [0.201, 0.15, 6.758], [9.241, 6.435, 7.007], [7.943, 5.784, 7.698], [10.45, 3.191, 9.761], [3.154, 8.936, 8.606], [10.278, 8.683, 11.101], [2.978, 2.62, 9.429], [5.884, 4.93, 5.106], [5.8, 3.828, 21.807], [5.803, 7.328, 21.8], [8.328, 0.335, 22.001], [0.402, 7.232, 19.556], [8.325, 7.333, 21.998], [4.544, 0.328, 23.384], [3.041, 9.163, 18.498], [9.794, 3.83, 23.396], [3.074, 7.325, 21.991], [9.605, 7.247, 14.849], [8.85, 5.004, 15.97], [0.553, 0.341, 21.803], [1.552, 0.478, 18.035], [4.51, 5.561, 19.632], [4.545, 3.826, 23.39], [0.227, 0.873, 16.32], [8.145, 1.952, 18.415], [5.834, 2.08, 23.764], [6.882, 2.448, 16.381], [0.55, 3.828, 21.813], [9.794, 7.331, 23.385], [8.489, 3.098, 15.368], [0.583, 3.873, 19.65], [3.394, 2.074, 23.819], [6.632, 4.254, 14.512], [6.979, 2.017, 20.154], [0.586, 9.083, 23.747], [4.458, 2.18, 20.012], [1.962, 9.079, 22.28], [0.552, 7.327, 21.802], [3.078, 0.331, 21.994], [3.395, 9.076, 23.805], [3.39, 5.873, 13.25], [0.28, 0.275, 19.68], [5.704, 3.961, 19.723], [9.785, 5.392, 19.129], [8.644, 5.586, 23.818], [9.797, 0.332, 23.388], [5.805, 0.338, 21.805], [1.958, 2.078, 22.293], [7.01, 7.272, 18.308], [5.833, 9.079, 23.752], [0.537, 9.419, 15.82], [7.21, 5.581, 22.289], [3.05, 2.123, 18.575], [8.325, 3.832, 22.01], [1.767, 6.532, 15.389], [3.395, 5.581, 23.816], [8.183, 5.634, 17.852], [7.212, 9.083, 22.288], [1.764, 1.995, 20.179], [1.532, 7.746, 17.914], [5.536, 0.35, 19.746], [6.938, 9.123, 20.115], [4.543, 7.326, 23.379], [1.958, 5.576, 22.292], [8.647, 9.082, 23.816], [5.529, 7.214, 19.755], [0.584, 5.583, 23.764], [7.21, 2.082, 22.295], [1.718, 9.135, 20.099], [9.428, 1.284, 14.67], [9.705, 8.952, 19.738], [7.433, 3.859, 18.443], [6.975, 5.623, 20.206], [9.545, 7.395, 17.59], [9.611, 2.54, 16.929], [6.908, 0.348, 18.25], [8.646, 2.081, 23.823], [5.834, 5.58, 23.756], [0.586, 2.078, 23.766], [3.074, 3.827, 22.007], [5.617, 7.677, 14.28], [9.453, 0.199, 17.92], [8.069, 9.115, 18.334], [9.762, 1.732, 12.662], [4.096, 0.365, 18.193], [9.757, 2.132, 19.654], [0.968, 0.949, 12.187], [5.876, 7.565, 16.332], [7.272, 6.508, 12.83], [6.346, 8.415, 12.39], [9.231, 3.654, 13.551], [1.565, 5.629, 20.187], [5.419, 4.459, 11.96], [4.674, 3.44, 17.865], [4.43, 7.949, 17.631], [1.812, 1.553, 15.331], [0.377, 7.634, 16.161], [5.482, 3.792, 16.184], [4.6, 7.906, 11.68], [5.387, 5.608, 13.512], [4.382, 9.009, 19.976], [6.322, 5.545, 16.732], [7.285, 8.864, 16.416], [1.725, 3.536, 18.107], [8.891, 5.736, 13.729]]}, "run_times": ["melt and quench of 2 cells with the learned potential PET-MAD, 64 runs (169 atoms): 3,575 to 5,745 s each on 4 vCPUs (AMD EPYC).", "r²SCAN relaxation, 128 runs (169 atoms): 101 to 1,097 s each on 16 vCPUs (AMD EPYC, Intel Xeon).", "HSE06 single point, 4 runs (169 atoms): 649 to 826 s each on 16 vCPUs (AMD EPYC, Intel Xeon)."]}